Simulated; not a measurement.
{"formula": "In2O3", "space_group": "Ia-3", "property": "point defect", "of": {"defect": "P on O's site"}, "method": {"name": "HSE06 supercell at one k-point, with the atoms relaxed from where r²SCAN left them after a search in PBEsol, and corrected for its size, with r²SCAN's changes of energy in a larger supercell of 160 atoms", "program": "VASP 6.6.1, with our DFT code for the band gap and the permittivities, and pydefect 0.10.1 for the correction", "known_error": "This sort of defect wasn't checked systematically, but donors' levels deeper than 0.1 eV were 0.3 eV from measured ones on average, and anion vacancies' 0.5 eV; those tests had no larger supercell and no relaxation in the hybrid. This method failed a later check on impurities of many sorts, though it would have passed without the cases in Ge. It missed 11 of 52 measured levels, and we allowed at most a fifth. With each missed one put at a band edge, it was off by 17% of the gap on average, and a guess of mid-gap by 24%. That leaves out 54 more, which it hadn't settled or hadn't been run for. Of the 33 in hosts other than Ge it missed 2, and was off by 9%, against that guess's 24%."}, "notes": ["The remaining notes are on the crystal's structure and ground state.", "The gap of an oxide of Zn, Cd, In or tetravalent Sn in r²SCAN is often half the real one."], "caution": "Some of these results are doubtful; see the notes after them.", "values": {"host_band_gap_eV": 2.6, "stable_charges": [3, 1, 0], "further_charges_may_be_stable": true, "transition_levels": [{"charges": "+3/+1", "above_valence_band_eV": 2.15, "below_conduction_band_eV": 0.45}, {"charges": "+1/0", "above_valence_band_eV": 2.57, "below_conduction_band_eV": 0.03, "kind": "shallow donor"}]}, "structure": {"cell": {"a": 10.158}, "sites": [["In", "8a", 0, 0, 0], ["In", "24d", 0.2839, 0, 0.25], ["O", "48e", 0.0954, 0.1402, 0.6321]], "relaxed_in": "r²SCAN", "starting_structure": "a measured one from the Crystallography Open Database"}, "ground_state": {"method": "r²SCAN", "program": "our DFT code", "energy_above_hull_meV_per_atom": 0, "magnetic_order": "none"}, "notes_on_the_results": {"notes": ["Charges from +3 to −1 were calculated, in a supercell of 80 atoms whose images lie 10.2 Å apart. There, at one mean-value k-point, away from Γ, VASP relaxed 41 defect structures with PBEsol, and then, with r²SCAN, the best at each charge that the defect held. A relaxation stops, often at its first step in the second functional, once it is predicted to gain under 4 meV more in the first or 8 meV in the second, and that gain is counted. One that runs out of steps may have up to 50 meV left. The size correction (after Kumagai and Oba) uses a static permittivity of 10.5.", "VASP then relaxed the perfect cell and six of the defect's structures in HSE06, on the same lattice. The perfect cell's atoms hardly moved. The valence-band top is the perfect cell's highest level, moved by r²SCAN's step from its k-point to the true top, and the gap of 2.6 eV is HSE06's by our DFT code.", "With r²SCAN, VASP also relaxed the states that are stable or nearly so in a larger supercell, of 160 atoms whose images lie 14.4 Å apart, and corrected them likewise. That changed their energies by +0.08 eV at +3, +0.03 eV at +2 and +0.01 eV at +1. HSE06 wasn't run in that cell, and its energies at those charges are given the same changes.", "As the Fermi level rises through the gap, the defect's charge goes from +3 to +1, then 0. (+3/+1) lies 2.15 eV above the valence-band top and 0.45 eV below the conduction-band bottom. It takes more than one electron at once (negative U), and there the charge +2 lies 0.22 eV higher by a hydrogen-like estimate. (+1/0) is shallow: no deeper state of its electron was found, and a hydrogen-like model with a calculated band mass of 0.21 free-electron masses binds it by roughly 0.026 eV. No negative state was found to be stable in the gap (though the crossing (+1/−1) lies only 0.33 eV inside the conduction band).", "Counting from the valence-band top, the study from r²SCAN's energies, in the same gap, has (+3/+1) at 2.11 eV; (+1/0) shallow, about 0.026 eV from the conduction-band bottom by a hydrogen-like model.", "At a charge of +1, it has 1 O at 1.68 Å and 1 In at 2.33 Å, where O had 4 In at 2.14 to 2.22 Å (of which 3 In are now 2.52 to 3.30 Å away), and lies 1.0 Å off the site. At a charge of +3, it has 2 O at 1.62 Å, where O had 4 In at 2.14 to 2.22 Å (of which 4 In are now 2.45 to 3.83 Å away), and lies 1.8 Å off the site, and one In atom has moved 1.2 Å off its site.", "At a charge of −1 it can rearrange, but the best such structure that was found misses being stable by 0.68 eV where it comes nearest: it has 4 In at 2.33 to 2.43 Å, where O had 4 In at 2.14 to 2.22 Å.", "The defect's own relaxation in HSE06 gained 0.08 eV at +3, 0.04 eV at +2, 0.04 eV at +1, 0.02 eV at 0 and 0.01 eV at −1.", "These further numbers aren't settled. Another state at a charge of 0 isn't counted, since some of the charge is in a band. If it is counted, then by HSE06's own states, at +3, +2, +1, 0 and −1, (+1/0) lies 0.74 eV inside the conduction band. The energy of so spread an electron depends on the cell. At its one k-point, the perfect crystal's lowest empty level lies 0.94 eV above the conduction-band bottom, and the electron gains up to 0.12 eV by exchange with itself.", "No charge more positive than +3 was calculated, though it may reach one, so a level may be missing. Only the nearest neighbours are listed, so longer bonds may be left out.", "A shallow level's depth isn't the hybrid's own, since the model takes its mass and permittivity from the study in r²SCAN. HSE06 often makes so wide a gap too narrow, by a few tenths of an eV or, in the widest, by over 2 eV, so levels may lie further from one edge or both than is given, and one just inside the true gap may be missed.", "The functionals r²SCAN and HSE06 agree that this defect can turn positive (a donor level), and that it is stable at a charge of +3, +1 and 0. A level counts here however deep it is, and needn't dope the crystal. Further charges may be stable in each. Of the levels that can be compared, (+3/+1) differs most: r²SCAN and HSE06 put it 81% and 83% of the way up their gaps, and differ by 2% of the gap. These results aren't independent: the hybrid starts from r²SCAN's structures and spins and tries no other charge, and r²SCAN takes HSE06's band edges. The defect wasn't calculated in DD-RSH-CAM."]}, "run_times": {"this_property": ["Our DFT code, r²SCAN single point (40 atoms, 3×3×3 k-mesh): 7 s on 4 vCPUs (AMD EPYC).", "Our DFT code, HSE06 single point with band energies (40 atoms, 3×3×3 k-mesh, bands at 4 k-points): 1.7 min on 32 vCPUs (AMD EPYC).", "Our DFT code, r²SCAN single point with band energies (40 atoms, 32 k-points, bands at 4 k-points): 18 s on 4 vCPUs (AMD EPYC).", "Our DFT code, r²SCAN DFPT Γ-point phonons, permittivity and Born charges with their ground state (40 atoms, 3×3×3 k-mesh, further k-points of its own for the field's response): 2.6 min on 16 vCPUs (AMD EPYC).", "pydefect, finite-size charge corrections, 50 runs: 2 to 3 s each on 4 vCPUs (Intel Xeon), summing to 1.8 min.", "Its runs, timed or not, include those on the perfect crystal, and the semilocal search for the defect's structures."]}}